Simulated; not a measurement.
{"formula": "YScPt6", "space_group": "P4/mmm", "property": "relaxed structure and formation energy", "method": {"name": "r²SCAN", "program": "our DFT code", "known_error": "On alloys and other crystals with few anions or none in our tests, it missed measured formation enthalpies by 0.05 eV per atom and volumes by 1.5% on average. Its competing phases and elements may have used any of our builds. Put on one zero, their energies agreed within 0.13 meV per atom in nine of ten, but about one magnetic run in fifty ended in another state."}, "notes": ["A learned potential took the relaxation's first steps, and DFT finished it. No distortion of lower symmetry was looked for, except any that an order of spins or orbitals brings, so the crystal may be unstable against one.", "The values with spin–orbit coupling rest on a further run, with no atom moved. All the others leave it out. In our tests on six compounds, our DFT code and VASP differed by 0.01 eV per atom on average in the coupling's effect on the formation energy.", "The hull is built from a list of measured and predicted phases of these elements, in the same method. Most of those were relaxed by a learned potential and then loosely by DFT, which in a few left the potential's cell as it was.", "In our tests the cohesive energies of 22 transition metals missed by 0.4 eV per atom on average, and a compound carries its elements' errors in proportion.", "The states at the Fermi level are averaged over about 0.1 eV.", "A label such as Pt1 counts that element's sites, in the structure's order.", "The formation energy is relative to hcp Y (ferromagnetic in r²SCAN, unlike the real metal; the moments lower that metal by about 40 meV per Y atom), hcp Sc (ferromagnetic in r²SCAN, unlike the real metal; the moments lower that metal by about 40 meV per Sc atom) and fcc Pt.", "Our list of phases has no other structure of this formula, so none was compared."], "structure": {"cell": {"a": 4.041, "c": 8.07}, "sites": [["Y", "1a", 0, 0, 0], ["Sc", "1b", 0, 0, 0.5], ["Pt", "1c", 0.5, 0.5, 0], ["Pt", "1d", 0.5, 0.5, 0.5], ["Pt", "4i", 0, 0.5, 0.2595]], "relaxed_in": "r²SCAN", "before_relaxation": {"source": "a calculated one from the Alexandria database", "space_group": "P4/mmm", "cell": {"a": 4.07, "c": 8.129}, "sites": [["Y", "1a", 0, 0, 0], ["Sc", "1b", 0, 0, 0.5], ["Pt", "1c", 0.5, 0.5, 0], ["Pt", "1d", 0.5, 0.5, 0.5], ["Pt", "4i", 0, 0.5, 0.2595]]}}, "values": {"formation_energy_eV_per_atom": -1.082, "energy_above_hull_meV_per_atom": 6, "cohesive_energy_eV_per_atom": 6.36, "band_gap_eV": 0.0, "states_at_fermi_level_per_eV_per_atom": 0.73, "unenhanced_sommerfeld_coefficient_mJ_per_K2_per_mol_of_atoms": 1.73, "density_g_per_cm3": 16.44, "volume_Å3_per_atom": 16.47, "magnetic_order": "none", "formation_energy_with_spin_orbit_eV_per_atom": -1.041, "band_gap_with_spin_orbit_eV": 0.0, "states_at_fermi_level_with_spin_orbit_per_eV_per_atom": 0.75, "dimensions_of_bonding": 3, "is_polar": false, "nearest_neighbours_Å": {"Pt–Pt": 2.8, "Sc–Pt": 2.8, "Y–Pt": 2.86}, "neighbours": {"Y": "12 Pt (4 at 2.86 and 8 at 2.91 Å) [cuboctahedron]", "Sc": "12 Pt (8 at 2.80 and 4 at 2.86 Å) [cuboctahedron]", "Pt1": "4 Y at 2.86 Å and 8 Pt at 2.91 Å [cuboctahedron]", "Pt2": "8 Pt at 2.80 Å and 4 Sc at 2.86 Å [cuboctahedron]", "Pt3": "2 Sc at 2.80 Å, 8 Pt (2 at 2.80, 4 at 2.86 and 2 at 2.91 Å) and 2 Y at 2.91 Å [cuboctahedron]"}, "lowest_mixture_of_other_formulas": [{"formula": "ScPt3", "space_group": "Pm-3m", "share_of_atoms": 0.5, "formation_energy_eV_per_atom": -1.119, "structure_is_from": "the Materials Project"}, {"formula": "YPt3", "space_group": "Pm-3m", "share_of_atoms": 0.5, "formation_energy_eV_per_atom": -1.057, "structure_is_from": "the Materials Project"}], "energy_above_that_mixture_meV_per_atom": 6}, "notes_on_the_results": {"notes": ["The relaxed crystal is itself among the listed phases, one from Alexandria.", "No lower state came from starting with parallel or opposed spins."]}, "run_times": {"relaxation_and_ground_state": ["The learned potential PET-MAD, first guess at the structure, which DFT may not use (8 atoms): 10 s on 4 vCPUs (AMD EPYC).", "Our DFT code, r²SCAN single point, 11 runs (8 atoms): from 7 s to 16 s (both of those: 216 k-points, spin-polarised, light settings) on 4 vCPUs (AMD EPYC), summing to 1.8 min.", "Our DFT code, r²SCAN relaxation (8 atoms, 294 k-points, 5 steps): 19 s on 4 vCPUs (AMD EPYC).", "Our DFT code, r²SCAN single point with band energies (8 atoms, 384 k-points, bands at 160 k-points): 21 s on 4 vCPUs (AMD EPYC).", "Our DFT code, r²SCAN single point with density of states (8 atoms, 144 k-points, 1,152-point k-mesh for the density of states): 20 s on 4 vCPUs (AMD EPYC).", "Our DFT code, r²SCAN+SOC single point with density of states (8 atoms, 144 k-points, 1,152-point k-mesh for the density of states): 19 s on 16 vCPUs (AMD EPYC).", "Together these used 17 vCPU-minutes."]}}